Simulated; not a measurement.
{"formula": "YCu3Pt4O12", "space_group": "Im-3", "property": "magnetic moments under pressure", "method": {"name": "r²SCAN, from cells of slightly less and more volume with the shape and atoms relaxed, at 0 K", "program": "dft", "known_error": "In our tests of r²SCAN on three strongly magnetic metals, the net moment's fall with pressure was within 12% of the measured one in two of them, but three times too small in YFe₂, and in 29 crystals whose d ln m/d ln V was 1 or more, another meta-GGA found no magnetic order in half, and typically differed by a factor of two in the rest."}, "notes": ["The values leave out spin–orbit coupling.", "The remaining notes are on the crystal's structure and ground state.", "r²SCAN binds monovalent Cu in oxides too weakly against divalent Cu and the metal, by about 0.1 eV for each Cu atom in our test against measurement. So it makes Cu₂O unstable against CuO and Cu, though the real one is stable.", "Without a U, r²SCAN can turn an insulating oxide or halide with moments into a metal.", "r²SCAN can give a metal moments that are too large, or that the real one lacks, and can choose the wrong order."], "caution": "The crystal's structure or ground state is in some doubt; see the notes after the results.", "values": {"log_moment_slope_with_log_volume": 0.35, "hydrostatic_bulk_modulus_GPa": 230}, "structure": {"cell": {"a": 7.542}, "sites": [["Y", "2a", 0, 0, 0], ["Cu", "6b", 0, 0.5, 0.5], ["Pt", "8c", 0.25, 0.25, 0.25], ["O", "24g", 0, 0.1646, 0.2996]], "relaxed_in": "r²SCAN", "starting_structure": "a calculated one from the Open Quantum Materials Database"}, "ground_state": {"method": "r²SCAN", "program": "dft", "energy_above_hull_meV_per_atom": 101, "magnetic_order": "ferromagnetic", "kind_of_order_is_decided_in_this_method": false}, "notes_on_the_results": {"notes": ["With 2% less and more volume (steps of 0.02 in ln V), and the shape and atoms relaxed, in the same magnetic order, the pressure changes by +4.81 and −4.38 GPa, which is a bulk modulus of 230 GPa.", "The integral of the spin density's size, which is 0.14 μB per atom, changes by −0.71% when squeezed and by +0.69% when stretched, so d ln m/d ln V is 0.35. The net moment changes by −0.012 and +0.012 μB per formula unit.", "The remaining notes are on the crystal's structure and ground state.", "The magnetic order is undecided, since the lowest states are too close to rank with confidence.", "The ground state's Fermi level lies about 0.2 eV above a gap of about 0.7 eV, with 1 electron between them for every 20 atoms."]}, "run_times": {"this_property": ["r²SCAN relaxation in a fixed cell, 3 runs (20 atoms, 8×8×8 k-mesh, spin-polarised): from 16 s (2 steps) to 23 s (4 steps) on 16 vCPUs (Intel Xeon), summing to 61 s."]}}